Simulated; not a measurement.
{"formula": "PdVTe4", "space_group": "Cm", "property": "Bader charges", "method": {"name": "r²SCAN+rVV10, with Bader's analysis of the density", "program": "our DFT code", "known_error": "In our tests on over 100 crystals, our DFT code's and VASP's mean charges of an element differed by 0.01 e in the median, and by about 0.3 e at most, in perchlorates, where our DFT code's match a calculation with all the electrons."}, "notes": ["Sites are numbered by element in the order of the structure's list, and are given only where an element's atoms differ by 0.05 e or more.", "A Bader charge is not an oxidation state: in a salt it's usually smaller, and in an alloy it also counts how the atoms share the space.", "Our own script averages the atoms' charges, and gives any maximum of the density on a bond between two like atoms of a non-metal or metalloid to those atoms.", "Electrons between the atoms, as in an electride, count as an atom's unless the density has a maximum there.", "The values leave out spin–orbit coupling.", "The remaining notes are on the crystal's structure and ground state.", "r²SCAN+rVV10 can give a metal moments that are too large, or that the real one lacks, and can choose the wrong order."], "values": {"mean_charges_e": {"Pd": -0.19, "V": 1.14, "Te": -0.24}, "charges_of_unlike_sites_e": {"Te1": -0.25, "Te2": -0.03, "Te3": -0.26, "Te4": -0.41}, "mean_basin_volumes_Å3": {"Pd": 17.9, "V": 11.2, "Te": 31.2}}, "structure": {"cell": {"a": 13.533, "b": 3.884, "c": 6.398, "beta": 113.75}, "sites": [["Pd", "2a", 0, 0, 0], ["V", "2a", 0.4866, 0, 0.5815], ["Te", "2a", 0.0982, 0, 0.4632], ["Te", "2a", 0.3899, 0, 0.1095], ["Te", "2a", 0.6423, 0, 0.98], ["Te", "2a", 0.8467, 0, 0.5663]], "relaxed_in": "r²SCAN+rVV10", "starting_structure": "a calculated one from the Alexandria database"}, "ground_state": {"method": "r²SCAN+rVV10", "program": "our DFT code", "energy_above_hull_meV_per_atom": 93, "magnetic_order": "antiferromagnetic"}, "run_times": {"this_property": ["Our DFT code, r²SCAN+rVV10 single point with Bader charges (12 atoms, 324 k-points, spin-polarised): 89 s on 16 vCPUs (AMD EPYC)."]}}